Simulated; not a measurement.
{"formula": "CaThGa3", "space_group": "Cmcm", "property": "relaxed structure and formation energy", "method": {"name": "r²SCAN", "program": "our DFT code", "known_error": "On alloys and other crystals with few anions or none in our tests, it missed measured formation enthalpies by 0.05 eV per atom and volumes by 1.5% on average. Its competing phases and elements may have used any of our builds. Put on one zero, their energies agreed within 0.13 meV per atom in nine of ten, but about one magnetic run in fifty ended in another state."}, "notes": ["A learned potential took the relaxation's first steps, and DFT finished it. No distortion of lower symmetry was looked for, except any that an order of spins or orbitals brings, so the crystal may be unstable against one.", "The values with spin–orbit coupling rest on a further run, with no atom moved. All the others leave it out. In our tests on ThN and ThTe, the coupling raised the formation energy by 0.01 eV per atom in our DFT code, but by 0.06 and 0.03 in VASP.", "The hull is built from a list of measured and predicted phases of these elements, in the same method. Most of those were relaxed by a learned potential and then loosely by DFT, which in a few left the potential's cell as it was.", "In our tests the cohesive energies of Th to Cm missed by up to 1 eV per atom.", "The states at the Fermi level are averaged over about 0.1 eV.", "A label such as Ga1 counts that element's sites, in the structure's order.", "The formation energy is relative to fcc Ca, fcc Th and α-Ga.", "Our list of phases has no other structure of this formula, so none was compared.", "Thorium has no stable isotope, so this crystal is radioactive."], "values": {"formation_energy_eV_per_atom": -0.663, "energy_above_hull_meV_per_atom": 0, "cohesive_energy_eV_per_atom": 3.97, "band_gap_eV": 0.0, "states_at_fermi_level_per_eV_per_atom": 0.41, "unenhanced_sommerfeld_coefficient_mJ_per_K2_per_mol_of_atoms": 0.96, "density_g_per_cm3": 6.75, "volume_Å3_per_atom": 23.67, "magnetic_order": "none", "formation_energy_with_spin_orbit_eV_per_atom": -0.667, "band_gap_with_spin_orbit_eV": 0.0, "states_at_fermi_level_with_spin_orbit_per_eV_per_atom": 0.4, "dimensions_of_bonding": 3, "is_polar": false, "nearest_neighbours_Å": {"Ga–Ga": 2.45, "Ca–Ga": 3.1, "Th–Ga": 3.25}, "neighbours": {"Ca": "7 Ga (2 at 3.10, 4 at 3.13 and 1 at 3.29 Å) and 4 Ca at 3.87 Å", "Th": "12 Ga at 3.25 to 3.37 Å", "Ga1": "2 Ga at 2.51 Å (114° apart), 5 Ca (4 at 3.13 and 1 at 3.29 Å) and 2 Th at 3.37 Å", "Ga2": "3 Ga (2 at 2.45 and 1 at 2.46 Å) and 6 Th (4 at 3.26 and 2 at 3.28 Å)", "Ga3": "3 Ga (1 at 2.46 and 2 at 2.51 Å), 2 Ca at 3.10 Å and 4 Th at 3.25 Å"}, "lowest_mixture_of_other_formulas": [{"formula": "Ca2ThGa4", "space_group": "Immm", "share_of_atoms": 0.7, "formation_energy_eV_per_atom": -0.625, "structure_is_from": "Alexandria"}, {"formula": "ThGa2", "space_group": "I4_1/amd", "share_of_atoms": 0.3, "formation_energy_eV_per_atom": -0.741, "structure_is_from": "the Materials Project"}], "energy_above_that_mixture_meV_per_atom": -3}, "structure": {"cell": {"a": 4.309, "b": 26.084, "c": 4.212}, "sites": [["Ca", "4c", 0, 0.2034, 0.25], ["Th", "4c", 0, 0.9289, 0.25], ["Ga", "4c", 0, 0.3293, 0.25], ["Ga", "4c", 0, 0.5239, 0.25], ["Ga", "4c", 0, 0.6181, 0.25]], "relaxed_in": "r²SCAN", "before_relaxation": {"source": "a calculated one from the Alexandria database", "space_group": "Cmcm", "cell": {"a": 4.273, "b": 26.321, "c": 4.253}, "sites": [["Ca", "4c", 0, 0.2038, 0.25], ["Th", "4c", 0, 0.9293, 0.25], ["Ga", "4c", 0, 0.329, 0.25], ["Ga", "4c", 0, 0.524, 0.25], ["Ga", "4c", 0, 0.6181, 0.25]]}}, "notes_on_the_results": {"notes": ["No lower state came from starting with parallel or opposed spins."]}, "run_times": {"relaxation_and_ground_state": ["The learned potential PET-MAD, first guess at the structure, which DFT may not use (10 atoms): 15 s on 4 vCPUs (AMD EPYC).", "Our DFT code, r²SCAN single point, 9 runs (10 atoms): from 8 s (144 k-points, light settings) to 18 s (144 k-points, spin-polarised, light settings) on 4 vCPUs (AMD EPYC), summing to 2.0 min.", "Our DFT code, r²SCAN single point, 4 runs (20 atoms, spin-polarised, light settings): from 12 s (100 k-points) to 34 s (98 k-points) on 16 vCPUs, summing to 70 s.", "Our DFT code, r²SCAN relaxation (10 atoms, 144 k-points, 5 steps): 8 s on 16 vCPUs (Intel Xeon).", "Our DFT code, r²SCAN single point with band energies (10 atoms, 196 k-points, bands at 175 k-points): 17 s on 16 vCPUs (Intel Xeon).", "Our DFT code, r²SCAN single point with density of states (10 atoms, 100 k-points, 800-point k-mesh for the density of states): 9 s on 16 vCPUs (AMD EPYC).", "Our DFT code, r²SCAN+SOC single point with density of states (10 atoms, 100 k-points, 800-point k-mesh for the density of states): 43 s on 16 vCPUs (Intel Xeon).", "Together these used 48 vCPU-minutes."]}}